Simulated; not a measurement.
{"formula": "PHF2", "space_group": "P2_12_12_1", "property": "orbital make-up of the electronic states", "method": {"name": "r²SCAN+rVV10, with Löwdin's projections of the states", "program": "our DFT code", "known_error": "In our tests on 61 crystals, our DFT code and VASP agreed within 0.05 eV on a centre and 1 point on a share nine times in ten, but another choice of orbitals often changes a share by 10 to 60% of itself, and typically moves a centre by 0.1 eV, or by 0.3 for an early metal's d and 0.7 for a metal's p."}, "notes": ["Our DFT code projects the states on free atoms' orbitals, made orthogonal by Löwdin's method, and our own script averages over energy, so counts and shares are approximate.", "A shell's centre is the mean energy of the middle 80% of its filled states, over all its element's atoms, and its marks are the means around their 10% and 90% points. Its count includes its share of the bonds, so a formally empty shell has one too.", "Energies are from the valence-band top, and states are counted down to −12 eV. A shell may have gaps between its marks, so its centre is a mean and needn't be a level. Weight in a distant band can pull a mark far out, and the centre too.", "The shares of the highest filled and the lowest empty state are means over any states that are degenerate with them. Those within 0.3 eV can differ, since a flatter band nearby can outweigh that state.", "The rest of the states lies in shells that aren't named, such as most elements' outer s, or in no orbital, as between the atoms.", "The remaining notes are on the crystal's structure and ground state.", "In a crystal of molecules, the gap in r²SCAN+rVV10 was typically 35 to 45% narrower than by G₀W₀ in our tests."], "caution": "Some of these results are doubtful; see the notes after them.", "values": {"filled_shells": {"P 3p": {"electrons_per_atom": 2.1, "centre_eV": -4.46, "lower_mark_eV": -7.8, "upper_mark_eV": -0.6}, "H 1s": {"electrons_per_atom": 1.0, "centre_eV": -5.57, "lower_mark_eV": -11.1, "upper_mark_eV": -1.3}, "F 2p": {"electrons_per_atom": 5.5, "centre_eV": -6.0, "lower_mark_eV": -8.9, "upper_mark_eV": -4.2}}, "shares_within_0.3_eV_of_the_valence_band_top_percent": {"P 3p": 45, "F 2p": 18, "H 1s": 6, "the rest": 32}, "shares_within_0.3_eV_of_the_conduction_band_bottom_percent": {"P 3p": 68, "F 2p": 10, "H 1s": 6, "the rest": 16}, "shares_of_the_highest_filled_state_percent": {"P 3p": 45, "F 2p": 17, "H 1s": 6, "the rest": 32}, "shares_of_the_lowest_empty_state_percent": {"P 3p": 68, "F 2p": 9, "H 1s": 8, "the rest": 15}}, "structure": {"cell": {"a": 4.283, "b": 6.121, "c": 7.535}, "sites": [["P", "4a", 0.2134, 0.1007, 0.0725], ["H", "4a", 0.0052, 0.9485, -0.0053], ["F", "4a", 0.0438, 0.0767, 0.6484], ["F", "4a", 0.0328, 0.1343, 0.256]], "relaxed_in": "r²SCAN+rVV10", "starting_structure": "a calculated one from the Materials Project"}, "ground_state": {"method": "r²SCAN+rVV10", "program": "our DFT code", "energy_above_hull_meV_per_atom": 186, "magnetic_order": "none"}, "notes_on_the_results": {"notes": ["What a shell has below the lowest energy that is counted, as in the 2s bands of N, O and F, is left out, so its count can be short. That limit may run through a band here, so the marks and centres of H 1s may depend on it."]}, "run_times": {"this_property": ["Our DFT code, r²SCAN+rVV10 single point with density of states (16 atoms, 96 k-points, 936-point k-mesh for the density of states): 27 s on 16 vCPUs (AMD EPYC)."]}}